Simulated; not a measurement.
{"formula": "SrPdO3", "space_group": "R-3c", "property": "effective masses", "method": {"name": "r²SCAN without spin–orbit coupling or phonons, as the bare bands' conductivity masses, averaged over each edge's carriers at 300 K", "program": "The DFT code and BoltzTraP2 26.3.1"}, "notes": ["A carrier's mass is the harmonic mean over directions.", "The distance to the next band is the least at one k-point, among the states within 0.1 eV of the edge.", "Coordinates of k are in the reciprocal axes of the conventional cell."], "caution": "Some of these results are doubtful; see the notes after them.", "values": {"electron_mass_mₑ": 1.5, "electron_masses_by_direction_mₑ": {"in the ab plane": 1.4, "along c": 2.1}, "electron_density_of_states_mass_mₑ": 5.7, "effective_density_of_conduction_states_at_300_K_per_cm3": 3.4e+20, "conduction_bottom_at": "zone-boundary point k = (0, 0.5, 1)", "distance_to_the_next_conduction_band_eV": 0.31, "hole_mass_mₑ": 1.8, "hole_masses_by_direction_mₑ": {"in the ab plane": 2.0, "along c": 1.5}, "hole_density_of_states_mass_mₑ": 5.5, "effective_density_of_valence_states_at_300_K_per_cm3": 3.2e+20, "valence_top_at": "zone-boundary point k = (0, 0.5, 1)", "distance_to_the_next_valence_band_eV": 0.16}, "structure": {"cell": {"a": 5.69, "c": 13.19}, "sites": [["Sr", "6a", 0, 0, 0.25], ["Pd", "6b", 0, 0, 0], ["O", "18e", 0.4249, 0, 0.25]], "relaxed_in": "r²SCAN", "starting_structure": "a calculated one from the Open Quantum Materials Database"}, "ground_state": {"method": "r²SCAN", "program": "dft", "energy_above_hull_meV_per_atom": 55, "magnetic_order": "none"}, "notes_on_the_results": {"notes": ["The gap of these bands, 0.24 eV, is well under HSE06's with spin–orbit coupling, 1.12, so their edges may be other states than the real ones, or have other shapes.", "The remaining notes are on the crystal's structure and ground state.", "Another structure of this formula, one from OQMD in space group C222_1, lies 46 meV per atom below the crystal.", "In r²SCAN, a gap as narrow as this crystal's is often half the real one, or less."], "on_the_method": {"known_error": "These bands' gap is far from HSE06's, which our tests don't cover, and a light band's mass can then be off by a factor of two or more."}}, "run_times": {"this_property": ["r²SCAN single point with band energies, 2 runs (10 atoms, 6×6×6 k-mesh): 9 s (bands at 11 k-points) and 16 s (bands at 58 k-points) on 4 vCPUs (Intel Xeon).", "r²SCAN single point with band energies, 4 runs (10 atoms, 6×6×6 k-mesh): from 8 s to 12 s (both of those: bands at 320 k-points) on 16 vCPUs, summing to 40 s.", "BoltzTraP2, band interpolation and Boltzmann transport (10 atoms, 5 bands, 578 irreducible k-points): 35 s on 4 vCPUs (AMD EPYC).", "Together these used 15 vCPU-minutes."]}}